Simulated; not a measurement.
{"material": "amorphous SiO₂/largely crystalline HfO₂ with an oxide layer of 75% Lu and 25% V", "family": "dipole layers between amorphous silica and largely crystalline hafnia", "design": {"dopant": "Lu", "codopant": "V", "share": 25}, "added_cations_1e14_per_cm2": {"Lu": 5.44, "V": 1.81}, "method": "Learned potentials made this structure. NEP89 quenched the two films, and PET-MAD relaxed them, and then, with every mass set to 25 u, melted the middle of the stack at 5000 K, held it at 3200 K for 4.5 ps, cooled it to 1400 K in 9 ps and then to 100 K, and relaxed it. r²SCAN at 500 eV (PAW, Γ point, dipole correction) then relaxed it for up to 12 steps, towards 0.12 eV/Å. Atoms tagged 0 stayed where the potentials put them, and those tagged 2 moved as one body. The undoped stacks' and crystalline oxides' values were calculated beforehand in the DFT code, with the same PAW files. A threshold shift is the vacuum step of a blank, which is the same stack with a layer of HfO₂, less this stack's.", "check_against_measurements": "This method missed its check: for six elements, differences between mean shifts were 0.32 V off, where 0.25 was allowed and predicting no change gives 0.44. That supports a large change's direction, and not its size. The other quantities are unchecked. No measured shift was compared for Lu. No measured shift was compared for V.", "limits": "There is no silicon channel, gate metal or fixed charge, and the layer was put at the interface by hand. The potentials have no explicit long-range electrostatics. PET-MAD's energies favour large dipoles more than r²SCAN's do, so it probably exaggerates differences between layers. The slab's free faces can set its gap. The melt's height is fixed by an assumed volume for each oxide, which the added thickness mostly repeats.", "note": "This is one small glass. Its step scatters from glass to glass by 0.6 to 1.2 V, depending on the layer, so only the mean of many is a prediction. A state's shares are as the DFT code divides it among the atoms, and another division would give other shares.", "zero_of_the_shifts": "The blank only adds HfO₂ to HfO₂, which should shift nothing, yet its vacuum step lies 0.26 ± 0.05 V from that of the stack with no layer, for an unknown cause. So the zero of these shifts is unsure by about that much, and those from the blank were mostly more negative than the measured ones. This layer's mean shift is negative from the blank and positive from the stack with no layer, so the calculation doesn't show which way it moves a threshold.", "threshold_shift_of_all_cells_V": {"mean": -0.107, "standard_error": 0.081, "cells": 127, "mean_from_the_stack_with_no_layer": 0.166}, "r2SCAN": {"vacuum_step_hafnia_less_silica_eV": -0.572, "slab_gap_eV": 2.522, "highest_filled_state_shares": {"O": 0.94, "Si": 0.0, "Hf": 0.05, "Lu": 0.01, "V": 0.0}, "lowest_empty_state_shares": {"O": 0.28, "Si": 0.0, "Hf": 0.04, "Lu": 0.02, "V": 0.66}, "threshold_shift_V": -1.105, "largest_force_left_eV_per_angstrom": 0.11, "dopants": {"Lu": {"effective_coordination_number": 4.94, "oxygen_bond_angstrom": 2.189, "share_of_its_oxygens_on_Si": 0.35, "share_of_its_oxygens_on_Hf": 0.58}, "V": {"effective_coordination_number": 3.88, "oxygen_bond_angstrom": 1.707, "share_of_its_oxygens_on_Si": 0.0, "share_of_its_oxygens_on_Hf": 0.5}}, "Si_O_Si_bridges": 43, "oxygens_on_one_Si": 10, "O_O_bonds": 0}, "structure_from_the_learned_potentials": {"cell_angstrom": [10.5, 10.5, 29.0], "elements": "O O O O Si O O Si Si Si O O Si O O O O Si Si O O O O O Si Si O Si O O O O O Si Si Si O Si Si Si Si O O O O O O Si O O O O O O O O O O Si Si Si O O Si O O Si O O O Si O O O Hf O O Hf O O O Hf O O Hf O Hf Hf O O O O Hf Hf Hf O O O Hf Hf O O O O O O O Hf Hf Hf Hf O O Hf Hf O O O O Hf O O Hf Hf O Hf O Hf O O O Hf O O O O O O Hf O O O O O Lu O Lu O O O O O Lu V O O V Lu O O O O Lu O Lu O", "tags": "0100101111100111011011101001101010000000011100100110101000010000011011102121121212222122211211122112222222111111122211111211211212121212222212111111111111111111111111", "positions_angstrom": [[6.782, 2.084, 7.297], [0.91, 5.487, 10.536], [2.41, 1.189, 8.094], [6.141, 0.869, 5.057], [1.017, 7.015, 11.081], [6.708, 7.78, 6.326], [4.253, 10.329, 18.2], [0.004, 1.888, 10.697], [10.278, 4.839, 9.56], [6.782, 7.299, 12.0], [2.562, 2.888, 12.189], [4.824, 8.987, 5.178], [7.979, 6.825, 6.744], [5.103, 2.738, 11.655], [4.751, 6.144, 9.644], [2.628, 7.339, 10.832], [10.348, 5.186, 7.979], [2.501, 0.445, 9.523], [8.801, 7.184, 9.67], [9.706, 1.882, 7.7], [1.382, 1.05, 10.546], [7.05, 5.826, 12.603], [8.87, 5.567, 9.938], [5.014, 4.557, 7.494], [5.254, 1.178, 11.003], [10.426, 5.354, 6.364], [1.465, 5.712, 5.912], [9.407, 10.006, 14.358], [2.169, 9.409, 9.115], [2.702, 5.34, 8.19], [10.4, 3.281, 9.925], [10.083, 3.88, 5.807], [9.327, 7.21, 20.222], [9.359, 0.531, 8.534], [7.016, 2.098, 5.684], [4.957, 0.007, 5.785], [5.346, 5.989, 5.236], [6.513, 0.741, 8.154], [1.21, 9.049, 7.818], [5.143, 7.518, 5.845], [9.977, 2.309, 6.153], [10.272, 7.76, 10.235], [4.394, 5.506, 16.993], [7.783, 2.758, 12.481], [9.336, 6.486, 5.868], [7.905, 10.429, 8.173], [3.825, 0.652, 10.392], [2.366, 6.455, 7.062], [0.948, 1.643, 5.818], [5.607, 0.267, 12.242], [6.186, 1.173, 9.68], [7.331, 5.355, 6.933], [5.112, 7.562, 11.814], [8.602, 1.874, 5.344], [3.729, 3.65, 9.752], [1.222, 7.476, 7.608], [6.362, 3.542, 5.284], [3.753, 7.246, 6.708], [2.174, 0.802, 6.498], [4.04, 6.589, 11.046], [5.979, 4.816, 6.214], [10.334, 9.829, 8.093], [5.356, 10.391, 7.383], [4.13, 4.898, 8.81], [1.809, 9.721, 6.47], [7.571, 7.684, 10.621], [3.703, 3.611, 11.388], [3.577, 0.885, 5.678], [9.37, 0.909, 10.096], [3.916, 5.17, 11.853], [8.905, 1.901, 13.162], [8.545, 7.534, 8.063], [7.643, 5.633, 22.116], [8.783, 4.303, 19.728], [2.391, 6.752, 22.413], [2.387, 6.968, 20.257], [4.575, 4.924, 14.364], [9.393, 1.5, 22.414], [2.142, 9.643, 20.08], [7.641, 8.159, 21.924], [2.932, 9.732, 13.608], [4.141, 4.168, 23.513], [4.133, 2.912, 21.93], [5.891, 8.124, 23.876], [2.391, 1.503, 22.414], [8.13, 9.015, 18.174], [5.893, 6.75, 22.408], [4.14, 9.417, 23.511], [2.394, 5.318, 23.943], [9.045, 10.393, 15.886], [5.965, 9.443, 20.018], [0.638, 8.158, 21.927], [5.602, 1.106, 16.969], [4.261, 2.778, 19.819], [5.502, 5.628, 18.75], [5.894, 5.316, 23.936], [0.639, 2.909, 21.932], [5.665, 6.913, 20.276], [4.103, 8.888, 19.84], [5.892, 1.501, 22.413], [9.392, 2.873, 23.884], [2.389, 8.125, 23.882], [5.891, 0.065, 23.939], [2.392, 0.067, 23.94], [4.141, 0.386, 22.121], [7.641, 2.908, 21.929], [9.06, 6.93, 16.549], [9.193, 5.655, 18.314], [7.782, 2.642, 19.715], [0.73, 8.027, 19.876], [1.432, 8.498, 14.184], [3.194, 7.373, 15.041], [7.066, 8.288, 13.244], [0.641, 9.414, 23.511], [7.642, 9.413, 23.51], [9.392, 0.063, 23.941], [1.309, 1.517, 17.773], [3.82, 7.68, 18.19], [5.093, 10.123, 15.658], [9.679, 8.812, 16.95], [7.301, 6.432, 18.417], [7.642, 0.384, 22.122], [8.112, 2.973, 16.038], [7.402, 8.129, 19.743], [9.391, 8.122, 23.879], [0.853, 0.758, 19.581], [0.526, 6.654, 18.34], [7.643, 4.167, 23.509], [3.722, 4.668, 19.472], [9.39, 5.316, 23.938], [2.504, 1.784, 20.24], [0.642, 4.165, 23.516], [9.252, 4.076, 17.162], [5.89, 2.876, 23.881], [0.126, 9.558, 18.66], [0.642, 0.382, 22.121], [0.644, 5.631, 22.122], [2.39, 2.876, 23.886], [9.394, 6.75, 22.409], [4.133, 8.161, 21.927], [9.492, 1.443, 20.182], [4.141, 5.635, 22.122], [2.459, 1.96, 15.3], [4.062, 2.386, 17.64], [5.178, 9.367, 13.642], [1.913, 4.092, 17.053], [6.336, 3.929, 13.391], [5.906, 1.721, 20.322], [7.369, 1.821, 17.777], [0.459, 10.324, 13.902], [0.869, 7.29, 12.66], [8.5, 0.308, 13.29], [3.417, 9.137, 16.686], [2.402, 2.518, 16.894], [9.364, 2.365, 14.643], [7.551, 4.62, 15.022], [4.487, 6.202, 15.388], [7.944, 6.731, 14.723], [6.217, 2.271, 15.449], [5.882, 7.153, 15.331], [9.581, 8.378, 14.475], [6.125, 3.858, 19.147], [1.956, 1.251, 13.347], [1.282, 8.824, 16.187], [2.492, 5.866, 18.278], [10.348, 1.992, 12.311]]}, "structure_after_r2SCAN": {"cell_angstrom": [10.5, 10.5, 29.0], "elements": "O O O O Si O O Si Si Si O O Si O O O O Si Si O O O O O Si Si O Si O O O O O Si Si Si O Si Si Si Si O O O O O O Si O O O O O O O O O O Si Si Si O O Si O O Si O O O Si O O O Hf O O Hf O O O Hf O O Hf O Hf Hf O O O O Hf Hf Hf O O O Hf Hf O O O O O O O Hf Hf Hf Hf O O Hf Hf O O O O Hf O O Hf Hf O Hf O Hf O O O Hf O O O O O O Hf O O O O O Lu O Lu O O O O O Lu V O O V Lu O O O O Lu O Lu O", "tags": "0100101111100111011011101001101010000000011100100110101000010000011011102121121212222122211211122112222222111111122211111211211212121212222212111111111111111111111111", "positions_angstrom": [[6.782, 2.084, 7.297], [0.926, 5.456, 10.491], [2.41, 1.189, 8.094], [6.141, 0.869, 5.057], [1.074, 6.991, 10.996], [6.708, 7.78, 6.326], [4.128, 10.474, 18.089], [-0.021, 1.899, 10.696], [10.26, 4.833, 9.553], [6.766, 7.364, 11.934], [2.502, 2.949, 12.146], [4.824, 8.987, 5.178], [7.979, 6.825, 6.744], [5.054, 2.75, 11.648], [4.811, 6.129, 9.606], [2.659, 7.324, 10.648], [10.348, 5.186, 7.979], [2.485, 0.453, 9.527], [8.82, 7.194, 9.662], [9.706, 1.882, 7.7], [1.366, 1.073, 10.541], [7.028, 5.888, 12.518], [8.867, 5.58, 9.941], [5.014, 4.557, 7.494], [5.233, 1.196, 10.995], [10.426, 5.354, 6.364], [1.465, 5.712, 5.912], [9.364, 9.882, 14.121], [2.158, 9.42, 9.117], [2.702, 5.34, 8.19], [10.352, 3.275, 9.905], [10.083, 3.88, 5.807], [9.246, 7.358, 20.146], [9.359, 0.531, 8.534], [7.016, 2.098, 5.684], [4.957, 0.007, 5.785], [5.346, 5.989, 5.236], [6.513, 0.741, 8.154], [1.21, 9.049, 7.818], [5.143, 7.518, 5.845], [9.977, 2.309, 6.153], [10.305, 7.747, 10.2], [4.323, 5.623, 16.889], [7.747, 2.768, 12.448], [9.336, 6.486, 5.868], [7.905, 10.429, 8.173], [3.808, 0.661, 10.391], [2.366, 6.455, 7.062], [0.948, 1.643, 5.818], [5.592, 0.29, 12.232], [6.169, 1.187, 9.672], [7.331, 5.355, 6.933], [5.099, 7.607, 11.74], [8.602, 1.874, 5.344], [3.724, 3.638, 9.724], [1.222, 7.476, 7.608], [6.362, 3.542, 5.284], [3.753, 7.246, 6.708], [2.174, 0.802, 6.498], [4.06, 6.605, 10.974], [5.979, 4.816, 6.214], [10.334, 9.829, 8.093], [5.356, 10.391, 7.383], [4.13, 4.898, 8.81], [1.809, 9.721, 6.47], [7.588, 7.742, 10.576], [3.666, 3.636, 11.357], [3.577, 0.885, 5.678], [9.365, 0.898, 10.096], [3.902, 5.199, 11.792], [8.856, 1.888, 13.127], [8.545, 7.534, 8.063], [7.547, 5.816, 22.022], [8.693, 4.458, 19.664], [2.295, 6.935, 22.319], [2.296, 7.136, 20.152], [4.548, 5.008, 14.273], [9.297, 1.683, 22.32], [2.069, 9.8, 20.008], [7.545, 8.342, 21.83], [2.914, 9.804, 13.56], [4.045, 4.351, 23.419], [4.037, 3.095, 21.836], [5.795, 8.308, 23.782], [2.295, 1.686, 22.32], [8.111, 9.141, 18.135], [5.797, 6.934, 22.314], [4.044, 9.6, 23.417], [2.298, 5.501, 23.849], [8.914, 10.194, 15.643], [5.868, 9.587, 19.888], [0.542, 8.341, 21.833], [5.503, 1.238, 16.897], [4.163, 2.955, 19.735], [5.4, 5.791, 18.661], [5.798, 5.499, 23.842], [0.543, 3.092, 21.838], [5.55, 7.081, 20.184], [4.01, 9.014, 19.757], [5.796, 1.684, 22.319], [9.296, 3.056, 23.79], [2.293, 8.308, 23.788], [5.795, 0.248, 23.845], [2.296, 0.25, 23.846], [4.045, 0.569, 22.027], [7.545, 3.092, 21.835], [8.962, 7.044, 16.452], [9.093, 5.788, 18.247], [7.69, 2.795, 19.635], [0.643, 8.197, 19.796], [1.417, 8.506, 14.081], [3.21, 7.484, 14.938], [7.044, 8.359, 13.17], [0.545, 9.597, 23.418], [7.546, 9.596, 23.416], [9.296, 0.246, 23.847], [1.209, 1.7, 17.697], [3.744, 7.802, 18.083], [5.047, 10.233, 15.597], [9.641, 8.867, 16.913], [7.216, 6.565, 18.352], [7.546, 0.567, 22.028], [8.031, 3.072, 15.983], [7.312, 8.27, 19.665], [9.295, 8.305, 23.785], [0.772, 0.922, 19.51], [0.414, 6.85, 18.226], [7.547, 4.35, 23.415], [3.617, 4.836, 19.37], [9.294, 5.499, 23.844], [2.412, 1.959, 20.146], [0.546, 4.348, 23.422], [9.144, 4.2, 17.103], [5.794, 3.059, 23.787], [0.081, 9.732, 18.568], [0.546, 0.565, 22.027], [0.548, 5.814, 22.029], [2.294, 3.059, 23.792], [9.297, 6.933, 22.316], [4.037, 8.344, 21.833], [9.398, 1.61, 20.094], [4.044, 5.818, 22.028], [2.407, 2.035, 15.229], [3.952, 2.531, 17.558], [5.134, 9.387, 13.633], [1.837, 4.252, 16.926], [6.3, 3.978, 13.336], [5.802, 1.895, 20.225], [7.275, 1.938, 17.689], [0.426, 10.316, 13.784], [1.038, 7.231, 12.574], [8.497, 0.287, 13.101], [3.337, 9.266, 16.586], [2.315, 2.666, 16.803], [9.25, 2.301, 14.64], [7.54, 4.692, 14.912], [4.477, 6.294, 15.29], [7.937, 6.786, 14.601], [6.111, 2.416, 15.376], [5.883, 7.232, 15.248], [9.632, 8.269, 14.1], [6.032, 4.023, 19.043], [1.91, 1.283, 13.297], [1.21, 8.843, 16.077], [2.39, 6.029, 18.167], [10.319, 2.042, 12.304]]}, "run_times": ["melt and quench of 2 cells with the learned potential PET-MAD, 64 runs (166 atoms): 2,154 to 5,784 s each on 4 vCPUs (AMD EPYC, Intel Xeon).", "r²SCAN relaxation, 128 runs (166 atoms): 105 to 1,331 s each on 16 vCPUs (AMD EPYC, Intel Xeon).", "HSE06 single point, 4 runs (166 atoms): 448 to 877 s each on 16 vCPUs (AMD EPYC, Intel Xeon)."]}